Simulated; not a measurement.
{"formula": "V8W3Al", "space_group": "R3m", "property": "Bader charges", "method": {"name": "r²SCAN, with Bader's analysis of the density", "program": "our DFT code", "known_error": "In our tests on over 100 crystals, our DFT code's and VASP's mean charges of an element differed by 0.01 e in the median, and by about 0.3 e at most, in perchlorates, where our DFT code's match a calculation with all the electrons."}, "notes": ["Sites are numbered by element in the order of the structure's list, and are given only where an element's atoms differ by 0.05 e or more.", "A Bader charge is not an oxidation state: in a salt it's usually smaller, and in an alloy it also counts how the atoms share the space.", "Our own script averages the atoms' charges, and gives any maximum of the density on a bond between two like atoms of a non-metal or metalloid to those atoms.", "Electrons between the atoms, as in an electride, count as an atom's unless the density has a maximum there.", "The values leave out spin–orbit coupling."], "values": {"mean_charges_e": {"V": 0.21, "W": -0.75, "Al": 0.59}, "charges_of_unlike_sites_e": {"V1": 0.11, "V2": 0.32, "V3": 0.25, "V4": 0.16, "W1": -0.7, "W2": -1.03, "W3": -0.52}, "mean_basin_volumes_Å3": {"V": 11.8, "W": 20.5, "Al": 12.3}}, "structure": {"cell": {"a": 4.897, "c": 24.251}, "sites": [["V", "3a", 0, 0, 0], ["V", "3a", 0, 0, 0.4979], ["V", "9b", 0.1664, 0.8336, 0.0821], ["V", "9b", 0.1667, 0.8333, 0.5813], ["W", "3a", 0, 0, 0.1857], ["W", "3a", 0, 0, 0.687], ["W", "3a", 0, 0, 0.8114], ["Al", "3a", 0, 0, 0.3113]], "relaxed_in": "r²SCAN", "starting_structure": "a calculated one from the Alexandria database"}, "ground_state": {"method": "r²SCAN", "program": "our DFT code", "energy_above_hull_meV_per_atom": 99, "magnetic_order": "none"}, "run_times": {"this_property": ["Our DFT code, r²SCAN single point with Bader charges (12 atoms, 500 k-points): 76 s on 4 vCPUs (AMD EPYC)."]}}